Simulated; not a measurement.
{"formula": "Lu0.5Gd0.5TaO4", "space_group": "P2/c", "property": "random alloy", "of": {"alloy": "Lu1-xGdxTaO4", "x": 0.5}, "method": {"name": "r²SCAN on a special quasirandom cell of 96 atoms, at 0 K and without the entropy of mixing; the gap is HSE06's without spin–orbit coupling, from that cell's highest filled level to its lowest empty one", "program": "The DFT code, and icet 4.0 for the arrangement"}, "notes": ["The gap is that of one small arrangement, whose outermost levels may lie on a few atoms, so it can differ in a larger cell.", "In our tests two codes' mixing energies differed by up to 1.3 meV per atom, which here would be 0.03 eV in the interaction parameter.", "r²SCAN can choose the wrong magnetic order for an end member, or give one to a crystal that really has none.", "The distances are means over each shared site's 8 nearest atoms.", "The formation energy is relative to ferromagnetic hcp Gd, hcp Lu (ferromagnetic in r²SCAN, unlike the real metal; the moments lower that metal by about 25 meV per Lu atom), bcc Ta and O₂ molecules."], "values": {"band_gap_eV": 5.71, "mixing_energy_meV_per_atom": 3.0, "interaction_parameter_eV_per_shared_site": 0.071, "formation_energy_eV_per_atom": -3.516, "net_spin_moment_μB_per_atom": 0.0, "mean_sizes_of_spin_moments_in_atomic_spheres_μB": {"Gd": 6.86}, "density_g_per_cm3": 9.28, "volume_Å3_per_atom": 12.25, "volume_above_vegards_law_percent": 0.0, "mean_nearest_neighbour_distances_Å": {"Lu–O": 2.35, "Gd–O": 2.4}}, "structure": {"cell": {"a": 5.109, "b": 5.468, "c": 5.297, "beta": 96.4}, "sites": [[{"Lu": 0.5, "Gd": 0.5}, "2e", 0, 0.2326, 0.25], ["Ta", "2f", 0.5, 0.694, 0.25], ["O", "4g", 0.2506, 0.0852, 0.5997], ["O", "4g", 0.2689, 0.4351, -0.0049]], "relaxed_in": "r²SCAN", "starting_structure": "one between the relaxed LuTaO4 and GdTaO4, both begun in the structure of LuTaO4, which is a calculated one from the Materials Project"}, "ground_state": {"method": "r²SCAN", "program": "dft", "energy_above_hull_meV_per_atom": 3}, "notes_on_the_results": {"notes": ["The cell's spins were started in the antiferromagnetic order that was found for GdTaO4. No other start was tried, so a lower state may exist, and a real alloy's spins may be disordered. The mixing energy is taken from each end member's own lowest state, which for LuTaO4 has no moments.", "The structure is the supercell's average, in LuTaO4's symmetry, and the atoms lie up to 0.06 Å from its sites. A learned potential took the relaxation's first steps, and DFT finished it."], "on_the_method": {"known_error": "In our tests on 35 oxides of early transition metals to which it gave over 4 eV, HSE06's gap was always wider than the measured one, mostly an edge of absorption, by 1.0 eV on average."}}, "run_times": {"this_property": ["r²SCAN single point, 3 runs (12 atoms): from 7 s (48 k-points) to 14 s (280 k-points) on 4 vCPUs (Intel Xeon), summing to 33 s.", "r²SCAN relaxation (12 atoms, 72 k-points, 7 steps): 12 s on 4 vCPUs (Intel Xeon 6975P-C).", "r²SCAN single point with band energies, 4 runs (12 atoms, 72 k-points): from 8 s (bands at 30 k-points) to 22 s (bands at 148 k-points) on 4 vCPUs, summing to 59 s.", "r²SCAN+SOC single point with band energies (12 atoms, 48 k-points, bands at 16 k-points): 20 s on 4 vCPUs (Intel Xeon 6975P-C).", "r²SCAN+SOC single point with band energies (12 atoms, 48 k-points, with a search for the band edges over many further k-points): 11 s on 16 vCPUs (Intel Xeon).", "The learned potential PET-OMat, first guess at the structure, which DFT may not use (12 atoms): 11 s on 4 vCPUs (Intel Xeon).", "r²SCAN single point, 13 runs (spin-polarised): from 8 s (12 atoms, 36 k-points, light settings) to 17 s (12 atoms, 60 k-points) on 4 vCPUs (AMD EPYC), summing to 2.7 min.", "r²SCAN single point, 7 runs (spin-polarised): from 8 s (24 atoms, 20 k-points, light settings) to 6.3 min (96 atoms, 48 k-points) on 16 vCPUs (AMD EPYC), summing to 7.4 min.", "r²SCAN relaxation, 2 runs (spin-polarised, 6 steps): 11 s (12 atoms, 60 k-points) and 3.7 min (96 atoms, 12 k-points) on 16 vCPUs (AMD EPYC).", "r²SCAN single point with band energies, 7 runs (spin-polarised): from 16 s (12 atoms, 280 k-points, bands at 15 k-points) to 13 min (96 atoms, 48 k-points, bands at 37 k-points) on 16 vCPUs (AMD EPYC), summing to 40 min.", "The learned potential PET-OMat, relaxations of the shaken end members, with the choice of their supercell (96 atoms): 56 s on 4 vCPUs (Intel Xeon).", "icet and the learned potential PET-OMat, search for a special quasirandom structure, and its relaxation to start DFT from (96 atoms): 78 s on 4 vCPUs (Intel Xeon).", "HSE06 single point with band energies (96 atoms, 8 k-points, bands at 2 k-points, spin-polarised): 5.9 min on 32 vCPUs (AMD EPYC).", "Together these used 17 vCPU-hours.", "Of these, the runs added for a random alloy's supercell (methods run: r²SCAN, a learned potential, HSE06) used 17 vCPU-hours.", "A calculation may also rest on runs that weren't added for it.", "Its runs, timed or not, include those on its pure end members."]}}